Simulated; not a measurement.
{"formula": "La2AgN", "space_group": "Cmcm", "property": "electric field gradients and quadrupole couplings", "method": {"name": "r²SCAN", "program": "dft", "known_error": "In our tests on 74 crystals, 83 quadrupole couplings of various elements lay typically 10% from the measured ones, and within 25% four times in five, though small ones can be far off."}, "notes": ["The gradients are for atoms at rest. Vzz is the tensor's principal value of largest size. A coupling is the size of eQVzz/h, for the isotope's tabulated quadrupole moment Q (Stone, IAEA, INDC(NDS)-0833, 2021). A site's number counts its element's sites in the structure's order."], "caution": "Some of these results are doubtful; see the notes after them.", "structure": {"cell": {"a": 3.689, "b": 18.827, "c": 5.252}, "sites": [["La", "4c", 0, 0.1018, 0.25], ["La", "4c", 0, 0.2925, 0.25], ["Ag", "4c", 0, 0.4622, 0.25], ["N", "4c", 0, 0.6942, 0.25]], "relaxed_in": "r²SCAN", "starting_structure": "a calculated one from the Open Quantum Materials Database"}, "values": {"sites": {"La1": {"Vzz_1e21_V_per_m2": 13.7, "asymmetry": 0.05, "isotope": "139La", "quadrupole_coupling_size_MHz": 68.3, "highest_NQR_line_MHz": 14.6}, "La2": {"Vzz_1e21_V_per_m2": -17.0, "asymmetry": 0.76, "isotope": "139La", "quadrupole_coupling_size_MHz": 84.7, "highest_NQR_line_MHz": 17.0}, "Ag": {"Vzz_1e21_V_per_m2": -12.0, "asymmetry": 0.92}, "N": {"Vzz_1e21_V_per_m2": -0.44, "asymmetry": 0.14, "Vzz_axis": "along c (towards a neighbouring La)", "isotope": "14N", "quadrupole_coupling_size_MHz": 0.218, "highest_NQR_line_MHz": 0.171}}}, "ground_state": {"method": "r²SCAN", "program": "dft", "energy_above_hull_meV_per_atom": 21, "magnetic_order": "none"}, "notes_on_the_results": {"notes": ["By Löwdin's projections, N's p orbital along the axis of Vzz holds 1.38 electrons, and the two across it 1.35 each on average. These counts move charge from anions to cations, so they compare only between sites with like neighbours, and to about 0.03 electron. In our tests an imbalance of under 0.2 electron followed the gradient poorly.", "At La1, La2 and Ag, a coarser mesh of k-points may change the gradient by up to a quarter, or by 0.04 × 10²¹ V/m² where it is small.", "Where the asymmetry is near 1, Vzz's sign and axis say little."]}, "run_times": {"this_property": ["r²SCAN single point with electric field gradients, 2 runs (8 atoms): 13 s (1,080 k-points) and 30 s (2,250 k-points) on 16 vCPUs (AMD EPYC).", "r²SCAN single point (8 atoms, 480 k-points): 35 s on 4 vCPUs (AMD EPYC).", "Together these used 14 vCPU-minutes."]}}